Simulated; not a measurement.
{"formula": "V3Ru3Ir2", "space_group": "Pmmm", "property": "Bader charges", "method": {"name": "r²SCAN, with Bader's analysis of the density", "program": "our DFT code", "known_error": "In our tests on over 100 crystals, our DFT code's and VASP's mean charges of an element differed by 0.01 e in the median, and by about 0.3 e at most, in perchlorates, where our DFT code's match a calculation with all the electrons."}, "notes": ["Sites are numbered by element in the order of the structure's list, and are given only where an element's atoms differ by 0.05 e or more.", "A Bader charge is not an oxidation state: in a salt it's usually smaller, and in an alloy it also counts how the atoms share the space.", "Our own script averages the atoms' charges, and gives any maximum of the density on a bond between two like atoms of a non-metal or metalloid to those atoms.", "Electrons between the atoms, as in an electride, count as an atom's unless the density has a maximum there.", "The values leave out spin–orbit coupling."], "caution": "The crystal's structure or ground state is in some doubt; see the notes after the results.", "structure": {"cell": {"a": 3.656, "b": 3.814, "c": 7.817}, "sites": [["V", "1a", 0, 0, 0], ["V", "2r", 0, 0.5, 0.2656], ["Ru", "1c", 0, 0, 0.5], ["Ru", "1f", 0.5, 0.5, 0], ["Ru", "1h", 0.5, 0.5, 0.5], ["Ir", "2s", 0.5, 0, 0.2503]], "relaxed_in": "r²SCAN", "starting_structure": "a calculated one from the Alexandria database"}, "values": {"mean_charges_e": {"V": 1.19, "Ru": -0.4, "Ir": -1.18}, "charges_of_unlike_sites_e": {"V1": 1.15, "V2": 1.21, "Ru1": -0.22, "Ru2": -0.7, "Ru3": -0.29}, "mean_basin_volumes_Å3": {"V": 9.2, "Ru": 15.0, "Ir": 18.2}}, "ground_state": {"method": "r²SCAN", "program": "our DFT code", "energy_above_hull_meV_per_atom": 76, "magnetic_order": "antiferromagnetic", "kind_of_order_is_decided_in_this_method": false}, "notes_on_the_results": {"notes": ["The remaining notes are on the crystal's structure and ground state.", "The magnetic order is undecided, since the lowest states are too close to rank with confidence. DFT often gives a metal weak moments that the real one lacks, so this one's may not be real."]}, "run_times": {"this_property": ["Our DFT code, r²SCAN single point with Bader charges (16 atoms, 400 k-points, spin-polarised): 44 s on 16 vCPUs (Intel Xeon)."]}}